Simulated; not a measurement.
{"formula": "Sb3O2S3", "space_group": "I4/mmm", "property": "Mössbauer parameters", "of": {"nucleus": "121Sb"}, "method": {"name": "r²SCAN+rVV10", "program": "dft", "known_error": "In our tests its isomer shifts missed 16 measured ones by 0.5 mm/s on average, and its quadrupole couplings missed 83 measured ones of various elements, three of them Sb's, by 10% in the median."}, "notes": ["The parameters are for atoms at rest. Velocities are for the γ ray of 37.13 keV. The coupling is eQVzz, for the ground level's tabulated quadrupole moment Q of −543 mb (Stone, IAEA, INDC(NDS)-0833, 2021). A site's number counts its element's sites in the structure's order.", "The isomer shift is against InSb, from the density at the nucleus by a straight line that is fitted to the measured shifts of 16 sites. In our tests that line put InSb itself at +0.47 mm/s, and not at zero. How well it ranks similar crystals hasn't been tested.", "Spin–orbit coupling is left out, which can move the gradients at and beside Sb. In our tests it moved some heavy elements' by next to nothing, and Bi's in Bi₂Se₃ by over half."], "caution": "The crystal's structure or ground state is in some doubt; see the notes after the results.", "structure": {"cell": {"a": 3.828, "c": 41.307}, "sites": [["Sb", "4e", 0, 0, 0.0562], ["Sb", "4e", 0, 0, 0.2055], ["Sb", "4e", 0, 0, 0.3846], ["O", "8g", 0, 0.5, 0.0858], ["S", "4e", 0, 0, 0.1472], ["S", "4e", 0, 0, 0.2881], ["S", "4e", 0, 0, 0.4752]], "relaxed_in": "r²SCAN+rVV10", "starting_structure": "a guess, made by putting other elements into another crystal's structure, and relaxing or resizing it with learned potentials"}, "values": {"sites": {"Sb1": {"isomer_shift_mm_per_s": -8.73, "quadrupole_coupling_mm_per_s": 2.54, "Vzz_1e21_V_per_m2": -5.8, "asymmetry": 0, "Vzz_axis": "along c"}, "Sb2": {"isomer_shift_mm_per_s": -6.05, "quadrupole_coupling_mm_per_s": 5.89, "Vzz_1e21_V_per_m2": -13.4, "asymmetry": 0, "Vzz_axis": "along c (towards a neighbouring S)"}, "Sb3": {"isomer_shift_mm_per_s": -8.59, "quadrupole_coupling_mm_per_s": 2.76, "Vzz_1e21_V_per_m2": -6.3, "asymmetry": 0, "Vzz_axis": "along c"}}, "mean_isomer_shift_mm_per_s": -7.79}, "ground_state": {"method": "r²SCAN+rVV10", "program": "dft", "energy_above_hull_meV_per_atom": 110, "magnetic_order": "none"}, "notes_on_the_results": {"notes": ["By Löwdin's projections, Sb1's valence shell holds 1.88 s and 1.90 p electrons, of which the p orbital along the axis of Vzz holds 0.67 electrons, and the two across it 0.62 each on average; Sb2's valence shell holds 1.84 s and 2.41 p electrons, of which the p orbital along the axis of Vzz holds 0.83 electrons, and the two across it 0.79 each on average; Sb3's valence shell holds 1.88 s and 1.88 p electrons, of which the p orbital along the axis of Vzz holds 0.66 electrons, and the two across it 0.61 each on average. These counts move charge from anions to cations, so they compare only between sites with like neighbours, and to about 0.03 electron. In our tests an imbalance of under 0.2 electron followed the gradient poorly. In a few test crystals an s electron was worth about −19 mm/s of shift, and a p electron +1.", "The remaining notes are on the crystal's structure and ground state.", "The ground state's bands, in r²SCAN+rVV10, touch or overlap only slightly, and that functional can close a real gap."]}, "run_times": {"this_property": ["r²SCAN+rVV10 single point with electric field gradients, 2 runs (16 atoms): 15 s (324 k-points) and 24 s (648 k-points) on 16 vCPUs (AMD EPYC).", "r²SCAN+rVV10 single point (16 atoms, 324 k-points): 18 s on 16 vCPUs (AMD EPYC).", "Together these used 15 vCPU-minutes."]}}